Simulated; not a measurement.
{"formula": "Hg(ClO3)(OH)", "space_group": "Pbcm", "property": "large polarons", "method": {"name": "r²SCAN+rVV10, by Fröhlich's model and Feynman's solution of it, from the band masses, the Born charges and the vibrations at Γ, with the response to a field in r²SCAN", "program": "dft", "known_error": "In our tests on six simple semiconductors and halides, the electrons' coupling lay within 20% of the value that follows from measurements in five (listed by Devreese, arXiv:cond-mat/0004497) and was half of it in CuCl (whose measured phonon we took from memory), and holes, edges of d or f bands and compounds of Pb, Bi or Po weren't tested."}, "notes": ["Spin–orbit coupling is left out. Where an edge is made of the levels of Hg, other than s levels, it can change that carrier's mass severalfold, and the other values change with the mass.", "Masses are in electron masses, at the polar phonons' energy from each band edge, and α is the Fröhlich coupling. The model leaves out short-range forces, which can trap a carrier whatever its α.", "Here k is in the reciprocal vectors of the cell that is given.", "The remaining notes are on the crystal's structure and ground state.", "The gap in r²SCAN+rVV10 is typically 20 to 30% too narrow, by our tests."], "caution": "Some of these results are doubtful; see the notes after them.", "values": {"electron_frohlich_coupling": 5.77, "electron_polaron_binding_meV": null, "electron_polaron_mass_m_e": null, "hole_frohlich_coupling": 8.49, "hole_polaron_binding_meV": null, "hole_polaron_mass_m_e": null, "mean_longitudinal_polar_phonon_meV": 29}, "structure": {"cell": {"a": 4.641, "b": 11.287, "c": 7.166}, "sites": [["Hg", "4c", 0.0648, 0.25, 0], ["H", "4d", 0.0403, 0.5884, 0.25], ["Cl", "4d", 0.4965, 0.4412, 0.25], ["O", "4d", 0.0801, 0.1605, 0.25], ["O", "4d", 0.1701, 0.4468, 0.25], ["O", "8e", 0.4278, 0.6299, 0.5817]], "relaxed_in": "r²SCAN+rVV10", "starting_structure": "a measured one from the Crystallography Open Database"}, "ground_state": {"method": "r²SCAN+rVV10", "program": "dft", "energy_above_hull_meV_per_atom": 131, "magnetic_order": "none"}, "notes_on_the_results": {"notes": ["ε∞ is 3.10 and ε₀ is 7.63, and 1/ε∞ − 1/ε₀, as a mean over directions, is 0.191. The longitudinal polar modes that screen most lie between 9 and 122 meV. One mean stands for them only roughly.", "Electrons, at Γ: the conductivity mass is 1.2, and α uses ⟨√m⟩² = 1.5. Summed over the polar modes, α is 5.77, and with a mean phonon of 30 meV the length √(ħ/2mω) is 9.2 Å. The polaron is bound by 189 meV, and its mass is 35. With the band's anisotropy, the coupling is taken to add to the polaron's mass as α = 7.85 would in a round band. By direction and band, the masses run from about 0.55 to 5.8 or more, so one mass stands for them only roughly. The polaron's binding and mass count as no value, since so strongly coupled a carrier may well trap itself and hop, which a large polaron's model doesn't describe.", "Holes, at a point near k = (0.2, 0, 0.39): the conductivity mass is 3.0, and α uses ⟨√m⟩² = 3.2. Summed over the polar modes, α is 8.49, and with a mean phonon of 29 meV the length √(ħ/2mω) is 6.4 Å. The polaron is bound by 304 meV, and its mass is 210. By direction and band, the masses run from about 2.1 to 6.7 or more, so one mass stands for them only roughly. The polaron's binding and mass count as no value, since so strongly coupled a carrier may well trap itself and hop, which a large polaron's model doesn't describe."]}, "run_times": {"this_property": ["r²SCAN+rVV10 finite-difference Γ-point phonons with their ground state (28 atoms, 30 k-points): 2.8 min on 16 vCPUs (Intel Xeon).", "r²SCAN DFPT permittivity and Born charges with their ground state (28 atoms, 30 k-points, further k-points of its own for the field's response): 22 s on 16 vCPUs (Intel Xeon).", "r²SCAN+rVV10 single point with band energies, 2 runs (28 atoms, 30 k-points): 16 s (bands at 56 k-points) and 27 s (bands at 197 k-points) on 16 vCPUs (Intel Xeon).", "r²SCAN+rVV10 single point with band energies (28 atoms, 30 k-points, bands at 1 k-point): 9 s on 4 vCPUs (Intel Xeon).", "Together these used 62 vCPU-minutes."]}}